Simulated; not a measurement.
{"formula": "LaCo13", "space_group": "Fm-3c", "property": "magnetic moments under pressure", "method": {"name": "r²SCAN, from cells of slightly less and more volume with the shape and atoms relaxed, at 0 K", "program": "dft", "known_error": "In our tests of r²SCAN on three strongly magnetic metals, the net moment's fall with pressure was within 12% of the measured one in two of them, but three times too small in YFe₂, and in 29 crystals whose d ln m/d ln V was 1 or more, another meta-GGA found no magnetic order in half, and typically differed by a factor of two in the rest."}, "notes": ["The remaining notes are on the crystal's structure and ground state.", "r²SCAN can give a metal moments that are too large, or that the real one lacks, and can choose the wrong order."], "caution": "Some of these results are doubtful; see the notes after them.", "structure": {"cell": {"a": 11.214}, "sites": [["La", "8a", 0.25, 0.25, 0.25], ["Co", "8b", 0, 0, 0], ["Co", "96i", 0, 0.118, 0.1782]], "relaxed_in": "r²SCAN", "starting_structure": "a measured one from the Crystallography Open Database"}, "values": {"log_moment_slope_with_log_volume": 0.52, "hydrostatic_bulk_modulus_GPa": 178}, "ground_state": {"method": "r²SCAN", "program": "dft", "energy_above_hull_meV_per_atom": 0, "magnetic_order": "ferromagnetic"}, "notes_on_the_results": {"notes": ["With 2% less and more volume (steps of 0.02 in ln V), and the shape and atoms relaxed, in the same magnetic order, the pressure changes by +3.74 and −3.38 GPa, which is a bulk modulus of 178 GPa.", "The integral of the spin density's size, which is 1.97 μB per atom, changes by −1.02% when squeezed and by +1.04% when stretched, so d ln m/d ln V is 0.52. The net moment changes by −0.148 and +0.163 μB per formula unit.", "In this method a strain lowers the structure's energy, so it is mechanically unstable, and these results are for it with its symmetry kept."]}, "run_times": {"this_property": ["r²SCAN relaxation in a fixed cell, 3 runs (28 atoms, 7×7×7 k-mesh, spin-polarised, 3 steps): 47 to 59 s each on 16 vCPUs (AMD EPYC), summing to 2.7 min."]}}